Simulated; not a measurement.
{"property": "adsorption energy", "adsorbate": "Ti(NMe2)4", "adsorbate_name": "tetrakis(dimethylamido)titanium", "adsorbate_formula": "C8H24N4Ti", "surface": "bare β-Ga₂O₃(010)", "series": ["Adsorption of compounds of Ti on bare β-Ga₂O₃(010), changing the ligands", "Adsorption of the compounds M(NMe2)4 on bare β-Ga₂O₃(010), changing the central atom M", "Adsorption of Ti(NMe2)4 on bare oxides, changing the oxide", "Adsorption of Ti(NMe2)4 on β-Ga₂O₃(010), changing how the surface is ended"], "definition": "The energy of the slab with one adsorbate, less those of the relaxed clean slab and the free adsorbate, so that a negative one means binding. It has no zero-point, thermal or spin–orbit term.", "method": "Plane-wave PAW DFT, with a dipole correction and Gaussian smearing of 0.01 eV, extrapolated to none. r²SCAN+rVV10 relaxed the slabs at a cutoff of 570 eV with the Γ point. rev-vdW-DF2, RPBE-D3, HSE06-D3 and ωB97M-V are self-consistent single points on those structures, at 510 eV (570 for ωB97M-V). D3 is the dftd3 library's, with zero damping for RPBE and Becke–Johnson damping for HSE06. The free adsorbate is in a box, at Γ, relaxed from a conformer that the learned potential OrbMol chose. The DFT code's cutoffs are the middle of a smooth edge, and its single points have its search for lower electronic states. The slab's runs have no spin, and that with the adsorbate was tested for a magnetic state.", "slab": "The slab was cut from the bulk crystal, with 6 planes, of which the lowest 2 are held. Its back is bare and relaxed. Its cell has 48 Ga and 72 O, and one adsorbate on one side, which is 0.73 per nm².", "search": "The learned potential PET-MAD with D3 and another learned potential proposed poses from 240 starts and 48 further moves. DFT took a few steps in 10 trials, and went on to relax 1. The search was for the whole molecule, and didn't look for its reactions, whose products may lie much lower. Starts were put in contact, so a barrier may lie between the gas and a structure here.", "known_errors": "Against 25 measured energies of small molecules on bare MgO, TiO₂ and ZnO, r²SCAN+rVV10 passed our check. It missed them by 0.12 eV on average (20% of their mean), always binding too strongly, and changes between like cases by 0.08 eV (23%). The other methods' errors in the energies were 9% in rev-vdW-DF2, 17% in RPBE-D3, 24% in HSE06-D3 and 19% in ωB97M-V. None of those adsorbates had Ti, so this case counts as unchecked. In 76 adsorptions of molecules on silicon and, less often, its oxide and nitride, mostly weak ones, the mean differences from our values corrected to CCSD(T) were 8% (0.05 eV) for r²SCAN+rVV10, 10% for rev-vdW-DF2, 12% for ωB97M-V, 15% for RPBE-D3 and 17% for HSE06-D3. In 70 random cases, two searches that were at least as thorough as this one differed by over 0.05 eV in five (by up to 1.2 eV, or about 50%), and in a sixth only one of them found a minimum with the molecule whole. So a lower structure is missed in a few per cent or more. In 25 cases, 1.3 to 2 times the area moved the energy by 0.02 eV on average (1%), and 0.19 at most. In 27 cases on nine crystalline faces, a slab half as thick again moved it by 0.01 eV on average (1%) and 0.08 at most, but on rutile TiO₂(110) the thickness moved it by up to 0.3 eV (12%).", "notes": ["The energies here count from a higher, metastable form."], "doubts": ["Some of these results are doubtful; see the notes after them."], "adsorption_energy_eV": {"r²SCAN+rVV10": -4.92, "rev-vdW-DF2": -4.35, "RPBE-D3": -4.3, "HSE06-D3": -4.99, "ωB97M-V": -5.08}, "agreement": "The 5 functionals agree on the sign. They span 0.78 eV, or 16% of r²SCAN+rVV10's value.", "in_r²SCAN+rVV10": {"geometry": {"about": "A bond here is a distance within 0.4 Å of the sum of two covalent radii, or 0.3 Å with H.", "binding": "Its Ti is bonded to 2 O of the surface; 2 of its N are each bonded to 1 Ga of the surface. Within the slab 3 Ga–O bonds opened and 3 Ga–O bonds formed.", "bonds_to_the_surface": {"adsorbate Ti (which had bonds to 4 N) to surface O (which had bonds to 2 Ga)": {"ang": [2.03, 2.23], "bond_index_ICOBI": [0.51, 0.28]}, "adsorbate N (which had bonds to 2 C and 1 Ti) to surface Ga (which had bonds to 4 O)": {"ang": [1.88, 1.94], "bond_index_ICOBI": [0.76, 0.63]}}, "height_of_its_lowest_N_over_the_outermost_O_ang": 1.42, "its_most_changed_bonds_free_and_adsorbed_ang": {"Ti–N": [[1.913, 2.367], [1.913, 2.211], [1.913, 1.921], [1.913, 1.913]], "C–N": [[1.442, 1.488], [1.447, 1.482], [1.442, 1.465], [1.447, 1.466]]}, "largest_move_in_the_slab_but_for_H_ang": {"O": 2.33}, "shortest_distance_to_its_periodic_images_ang": 5.27}, "parts_of_the_energy_eV": {"straining_the_slab": 2.16, "straining_the_adsorbate": 3.61, "between_its_periodic_images_without_the_slab": -0.01, "joining_the_two_in_those_shapes": -10.68}, "rVV10's_term_within_the_whole_eV": -0.96, "bader_charges_e": {"net_on_the_adsorbate's_atoms": 0.38, "at_its_closest_bonds_before_and_after": {"adsorbate Ti (which had bonds to 4 N)": [2.07, 2.16], "surface O (which had bonds to 2 Ga)": [-1.23, -1.3], "adsorbate N (which had bonds to 2 C and 1 Ti)": [-1.22, -1.24], "surface Ga (which had bonds to 4 O)": [1.92, 1.83]}}, "dipole_of_the_free_adsorbate_debye": 0.01, "shift_of_the_vacuum_level_on_adsorption_eV": -0.92, "structure": {"about": "In Å, from the slab's nearest atom, with z along the outward normal.", "cell_ang": [[11.595, 0.0, 0.0], [-2.913, 11.854, 0.0], [0.0, 0.0, 32.0]], "adsorbate": ["Ti 1.53 1.73 1.97", "C 3.83 0.03 2.74", "N 2.79 0.94 3.18", "C 2.98 1.28 4.57", "H 4.82 0.51 2.81", "H 3.86 -0.88 3.35", "H 3.68 -0.27 1.70", "H 2.67 0.45 5.24", "H 2.41 2.17 4.85", "H 4.03 1.49 4.78", "C 4.03 3.54 2.40", "N 2.61 3.66 1.96", "C 2.03 4.81 2.66", "H 4.07 3.42 3.49", "H 4.51 2.69 1.92", "H 4.58 4.46 2.14", "H 1.05 5.06 2.25", "H 2.69 5.68 2.57", "H 1.91 4.58 3.72", "C 1.17 -1.52 2.22", "N 0.40 -0.35 1.81", "C -0.88 -0.35 2.56", "H 2.06 -1.65 1.59", "H 0.57 -2.42 2.18", "H 1.52 -1.37 3.25", "H -1.49 0.51 2.27", "H -1.43 -1.27 2.36", "H -0.66 -0.29 3.63", "C -0.87 3.44 2.54", "N 0.12 2.50 3.03", "C -0.15 2.18 4.41", "H -0.60 3.84 1.56", "H -1.85 2.95 2.46", "H -0.98 4.29 3.22", "H 0.44 1.34 4.76", "H 0.05 3.04 5.07", "H -1.21 1.92 4.54"], "nearest_atoms_of_the_slab": ["Ga 0.00 0.00 0.00", "Ga 2.82 3.73 0.04", "O 0.19 -4.15 1.18", "O 2.71 1.69 0.32", "O 0.07 1.82 0.29", "O 5.67 1.51 0.27", "O 3.47 -3.36 0.41", "O -2.35 -2.32 0.26", "O -0.13 5.91 0.19", "O 3.01 5.73 0.05", "O 5.96 6.00 0.45", "O -2.88 1.70 0.27", "Ga 5.83 -0.24 0.02", "O 4.24 -0.68 -0.97", "Ga 1.80 -4.26 0.43", "Ga 1.50 6.74 -0.06", "Ga -2.97 3.43 -0.18", "O -2.75 5.23 0.05", "O 6.15 -1.82 0.85", "Ga 2.86 0.60 -1.12", "Ga 0.08 2.70 -1.28", "O -1.52 3.62 -1.48", "O 1.29 -0.39 -1.31", "O 4.32 3.81 -1.12", "Ga 5.73 2.60 -1.17", "Ga 4.72 5.91 -0.89", "Ga -1.34 5.55 -1.36", "O 1.60 3.69 -1.40", "Ga -1.63 -2.45 -1.43", "Ga 3.97 -2.53 -1.29"]}}, "orbital_levels_from_the_vacuum_eV": {"about": "A thin slab's edges differ from a thick crystal's, and may be those of either face. An empty level within 1.2 eV of the vacuum is left out.", "r²SCAN+rVV10": {"clean_slab_over_the_whole_zone": {"highest_filled": -6.41, "lowest_empty": -4.49}, "free_adsorbate": {"highest_filled": -4.76, "lowest_empty": -1.29}, "with_the_adsorbate_on_the_mesh": {"highest_filled": -5.01, "lowest_empty": -3.49, "shares_of_those_on_the_adsorbate": [0.93, 0.03]}}, "HSE06": {"clean_slab_over_the_whole_zone": {"highest_filled": -7.19, "lowest_empty": -4.08}, "free_adsorbate": {"highest_filled": -5.4}, "with_the_adsorbate_on_the_mesh": {"highest_filled": -5.57, "lowest_empty": -3.15, "shares_of_those_on_the_adsorbate": [0.94, 0.02]}}}, "notes_on_the_results": {"doubts": ["It counts as whole, but has 1 Ti–N bond stretched by over 18%, and so has gone part of the way to a reaction."]}, "runs_below": "They are those on the slab with its adsorbate, and any that ran out of memory. The references' had like inputs, and are left out with their warnings. The first steps were stopped after six on purpose, which the DFT code can call a failure.", "run_times": ["run in the DFT code that needed more memory, 3 runs: 79 to 1,403 s each on 8 vCPUs (AMD EPYC, Intel Xeon).", "relaxations with a learned potential, and not DFT (157 atoms): 80 s on one shared H100.", "search for poses with the learned potential PET-MAD-S 1.6.0 and D3 (157 atoms): 3,801 s on 16 vCPUs (AMD EPYC).", "r²SCAN+rVV10 first steps from several poses in the DFT code, 3 runs (157 atoms): 477 to 728 s each on 8 vCPUs (AMD EPYC, Intel Xeon).", "r²SCAN+rVV10 relaxation (157 atoms): 516 s on 8 vCPUs (AMD EPYC).", "r²SCAN+rVV10 single point (157 atoms): 709 s on 16 vCPUs (Intel Xeon).", "rev-vdW-DF2 and RPBE single points (157 atoms): 69 s on 8 vCPUs (AMD EPYC).", "HSE06 single point (157 atoms): 468 s on 8 vCPUs (AMD EPYC).", "ωB97M-V single point (157 atoms): 888 s on 16 vCPUs (AMD EPYC)."]}